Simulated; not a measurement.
{"formula": "Sc2ZnIn", "space_group": "Fm-3m", "property": "orbital make-up of the electronic states", "method": {"name": "r²SCAN, with Löwdin's projections of the states", "program": "our DFT code", "known_error": "In our tests on 61 crystals, our DFT code and VASP agreed within 0.05 eV on a centre and 1 point on a share nine times in ten, but another choice of orbitals often changes a share by 10 to 60% of itself, and typically moves a centre by 0.1 eV, or by 0.3 for an early metal's d and 0.7 for a metal's p."}, "notes": ["Our DFT code projects the states on free atoms' orbitals, made orthogonal by Löwdin's method, and our own script averages over energy, so counts and shares are approximate.", "A shell's centre is the mean energy of the middle 80% of its filled states, over all its element's atoms, and its marks are the means around their 10% and 90% points. Its count includes its share of the bonds, so a formally empty shell has one too.", "In our tests against measurement (in arXiv:1505.05245 and arXiv:2007.11150), r²SCAN put the d states of Zn and Cd 1.6 to 3.2 eV too high.", "Energies are from the Fermi level, and states are counted down to −17 eV. A shell may have gaps between its marks, so its centre is a mean and needn't be a level. Weight in a distant band can pull a mark far out, and the centre too.", "Densities of states are of both spins, and are converged to about 5%, except beside narrow peaks and in dips. Those at the Fermi level are averaged over about 0.1 eV, so beside a steep edge they take in its tail.", "The rest of the states lies in shells that aren't named, such as most elements' outer s, or in no orbital, as between the atoms. Most metals' empty p shells aren't projected on, so their neighbours' counts and shares take in part of that weight.", "The d shell of Sc is wide enough to take in part of the neighbours' states, so its weight in the filled states and at the Fermi level can be too high.", "These states are calculated without spin–orbit coupling, which would split In 5p."], "caution": "The crystal's structure or ground state is in some doubt; see the notes after the results.", "structure": {"cell": {"a": 6.894}, "sites": [["Sc", "8c", 0.25, 0.25, 0.25], ["Zn", "4a", 0, 0, 0], ["In", "4b", 0.5, 0.5, 0.5]], "relaxed_in": "r²SCAN", "starting_structure": "a calculated one from the Materials Project"}, "values": {"filled_shells": {"Sc 3d": {"electrons_per_atom": 2.0, "centre_eV": -1.6, "lower_mark_eV": -4.9, "upper_mark_eV": -0.2}, "Zn 3d": {"electrons_per_atom": 9.9, "centre_eV": -7.34, "lower_mark_eV": -7.4, "upper_mark_eV": -7.3}, "In 5s": {"electrons_per_atom": 1.3, "centre_eV": -6.19, "lower_mark_eV": -7.7, "upper_mark_eV": -3.8}, "In 5p": {"electrons_per_atom": 3.0, "centre_eV": -2.36, "lower_mark_eV": -5.2, "upper_mark_eV": -0.9}}, "states_at_the_fermi_level_per_eV_per_atom": 0.76, "mean_states_per_eV_per_atom_in_ranges_from_the_fermi_level": {"−1.5 to 0 eV": 0.57, "−0.3 to 0 eV": 0.69, "0 to 0.3 eV": 0.7, "0 to 1.5 eV": 1.02}, "shares_at_the_fermi_level_percent": {"Sc 3d": 85, "In 5p": 2, "the rest": 12}, "states_at_the_fermi_level_per_eV_per_atom_of_its_element": {"Sc 3d": 1.29, "Zn 3d": 0.015, "In 5s": 0.015, "In 5p": 0.067}}, "ground_state": {"method": "r²SCAN", "program": "our DFT code", "energy_above_hull_meV_per_atom": 23, "magnetic_order": "ferromagnetic", "kind_of_order_is_decided_in_this_method": false}, "notes_on_the_results": {"notes": ["Within 1.5 eV of the Fermi level the density of states, per eV and atom and averaged over about 0.1 eV, is highest (1.56) at +1.40 eV. Within 1.5 eV of the Fermi level it is lowest (0.40) at −0.55 eV.", "The remaining notes are on the crystal's structure and ground state.", "Another structure of this formula, one from Alexandria in space group P4/mmm, lies 19 meV per atom below the crystal.", "The magnetic order is undecided, since the lowest states are too close to rank with confidence. DFT often gives a metal weak moments that the real one lacks, so this one's may not be real."]}, "run_times": {"this_property": ["Our DFT code, r²SCAN single point with density of states, 3 runs (4 atoms, 17×17×17 k-mesh for the density of states, spin-polarised): from 48 s (9×9×9 k-mesh) to 96 s (14×14×14 k-mesh) on 4 vCPUs (Intel Xeon), summing to 3.5 min."]}}